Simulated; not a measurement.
{"formula": "AgMg2AlSe4", "space_group": "I-42m", "property": "point defect", "of": {"defect": "Li on Mg's site"}, "method": {"name": "r²SCAN+rVV10 supercell at one k-point, searched from several starting structures in PBEsol, corrected for its size, and set against HSE06's band edges", "program": "VASP 6.6.1, with our DFT code for the band edges and the permittivity, and pydefect 0.10.1 for the correction", "known_error": "Twenty-four acceptors' levels were 0.26 eV from measured ones on average, and mostly too deep, and localised holes were up to 0.8 eV too deep; formation energies were 0.5 eV off for Schottky and Frenkel pairs, nearly all in halides, and a like calculation of neutral oxygen vacancies was 0.8 eV off."}, "notes": ["Charges from +3 to −1 were calculated, in a supercell of 48 atoms whose images lie 11.0 Å apart. There, at one mean-value k-point, away from Γ, VASP relaxed 15 defect structures with PBEsol, and then, with r²SCAN+rVV10, the best at each charge that the defect held. A relaxation stops, often at its first step in the second functional, once it is predicted to gain under 4 meV more in the first or 8 meV in the second, and that gain is counted. One that runs out of steps may have up to 50 meV left. The size correction (after Kumagai and Oba) uses a static permittivity of 7.2 to 7.4 by axis.", "The remaining notes are on the crystal's structure and ground state.", "r²SCAN+rVV10 puts Cu's and Ag's filled d levels too high, so such a compound's gap is typically 0.6 to 1.1 eV too narrow, and can close."], "caution": "Some of these results are doubtful; see the notes after them.", "values": {"host_band_gap_eV": 2.91, "stable_charges": [0, -1], "further_charges_may_be_stable": true, "transition_levels": [{"charges": "0/-1", "above_valence_band_eV": 0.66, "below_conduction_band_eV": 2.25, "kind": "hole localised at the defect"}], "formation_energy_with_fermi_level_at_valence_band_top_eV": {"0": 0.99, "-1": 1.66}, "formation_energy_with_fermi_level_in_mid_gap_eV": 0.2, "growth_for_these_energies": {"favours_the_defect": "most", "chemical_potentials_from_elements_at_0_K_eV": {"Li": -2.31, "Mg": -2.88}, "in_equilibrium_with": ["the phases into which the crystal would decompose, in its place", "solid MgSe from the Materials Project", "solid AgAlSe₂ from the Materials Project", "solid Ag₂Se from the Materials Project", "solid MgSe₂ from the Materials Project", "solid LiAgAl₂Se₄ from OQMD"]}, "unpaired_electrons": {"0": 1, "-1": 0}}, "structure": {"cell": {"a": 5.972, "c": 11.287}, "sites": [["Ag", "2a", 0, 0, 0], ["Mg", "4d", 0, 0.5, 0.25], ["Al", "2b", 0, 0, 0.5], ["Se", "8i", 0.2305, 0.2305, 0.3775]], "relaxed_in": "r²SCAN+rVV10", "starting_structure": "a calculated one from the Alexandria database"}, "ground_state": {"method": "r²SCAN+rVV10", "program": "our DFT code", "energy_above_hull_meV_per_atom": 10, "magnetic_order": "none"}, "notes_on_the_results": {"notes": ["Aligned by the mean electrostatic potential, HSE06's valence-band top lies 0.43 eV below r²SCAN+rVV10's, and its conduction-band bottom 0.12 eV above r²SCAN+rVV10's, whose gap is 2.35 eV with the supercell's settings. Unless it is said below, a deep level stays put while those edges move, so its depth changes by that edge's shift.", "At the level (0/−1) the hole is localised on and around one Ag (one with 4 Se neighbours). Its energy is taken from the orbital that it empties, in the distorted cell with that orbital filled, since r²SCAN would spread it out, and moves with the valence-band top from r²SCAN to HSE06. In our tests holes that spread this far over their neighbours came out 0.2 to 0.3 eV too deep in a cell of the usual size. It isn't known whether the defect can turn positive, since no starting structure put a second hole into the first one's distortion.", "At a charge of −1, it has 4 Se at 2.51 Å, where Mg had 4 Se at 2.56 Å. At a charge of 0 the defect has the localised hole. 33% of its orbital is on one Ag, with 43% in all on three Se nearby. The Ag's 4 bonds to Se, of 2.64 to 2.69 Å, shorten by between 0.00 and 0.06 Å.", "These energies put the crystal 10 meV per atom above its competing phases of other formulas, which is within the functional's error, so it is taken as level with them, which narrows the chemical potentials' range or fixes them.", "The following capture's numbers are only for information, and aren't settled, since the carrier is loosely trapped, and in GaN such a one's emission came out 0.8 eV too low. At a charge of 0 the defect can capture an electron from the conduction-band bottom, which frees 2.25 eV. The atoms then move, by 2.5 amu^½ Å in mass-weighted distance, and give 0.22 eV to phonons, so the emission peaks at 2.02 eV. Of that relaxation, 0.09 eV is the correction for the cell's size, mostly for the ions' polarisation beyond it. The motion and its forces are only those within the cell. By the forces that set off that motion, the phonons' mean energy is 34 meV, and so the Huang–Rhys factor is 6.6. That makes the band 0.20 eV wide at half its height in the cold, and 0.27 eV at 300 K. The two states' parabolas cross 4.6 eV up, which is the classical barrier to capture without light. Any error in HSE06's gap passes into these energies.", "With the Fermi level less than 1.25 eV below the conduction-band bottom its energy is below zero, so it would form until it had pushed the Fermi level back.", "Only the nearest neighbours are listed, so longer bonds may be left out. HSE06 often makes so wide a gap too narrow, by a few tenths of an eV or, in the widest, by over 2 eV, so levels may lie further from one edge or both than is given, and one just inside the true gap may be missed. The edges' error also passes into the formation energies of charged states, and of those with a shallow or localised carrier."]}, "run_times": {"this_property": ["Our DFT code, r²SCAN single point, 2 runs (8 atoms): 6 s (75 k-points) and 15 s (200 k-points) on 4 vCPUs (Intel Xeon).", "Our DFT code, r²SCAN single point with band energies, 3 runs (8 atoms): from 6 s (75 k-points, bands at 10 k-points) to 13 s (75 k-points, bands at 50 k-points) on 4 vCPUs (Intel Xeon), summing to 28 s.", "Our DFT code, HSE06 single point with band energies (8 atoms, 75 k-points, bands at 1 k-point): 47 s on 16 vCPUs (AMD EPYC).", "Our DFT code, r²SCAN DFPT Γ-point phonons, permittivity and Born charges with their ground state (8 atoms, 75 k-points, further k-points of its own for the field's response): 67 s on 4 vCPUs (Intel Xeon 6975P-C).", "pydefect, finite-size charge corrections, 21 runs: 2 to 5 s each on 4 vCPUs, summing to 63 s.", "Its runs, timed or not, include those on the perfect crystal, and any on an element, but not those behind its hull of competing phases."]}}